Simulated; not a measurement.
{"formula": "ZrTaFe", "space_group": "Imma", "property": "altermagnetism and spin splitting", "method": {"name": "r²SCAN", "program": "dft", "known_error": "Its classing of a given order agreed with a second analysis for all 137 antiferromagnets in our tests, so it is as sure as the calculated order and structure."}, "notes": ["In the calculated order, spins are parallel out to 2.62 Å, and opposed in all of the Fe–Fe pairs at 4.56 Å and in 4/5 at 5.26 Å. The real crystal's pattern can be another.", "The values leave out spin–orbit coupling.", "The remaining notes are on the crystal's structure and ground state.", "r²SCAN puts the magnetic metals Cr, Fe and Co too low in energy beside many of their compounds, so one that has been made can seem unstable, most of all where that element is among its competing phases.", "r²SCAN can give a metal moments that are too large, or that the real one lacks, and can choose the wrong order."], "values": {"is_altermagnet": false, "largest_spin_moment_within_a_sphere_μB": 2.13, "best_other_order_less_best_altermagnet_meV_per_magnetic_atom": -271}, "structure": {"cell": {"a": 5.249, "b": 5.444, "c": 7.309}, "sites": [["Zr", "4e", 0, 0.25, 0.6203], ["Ta", "4a", 0, 0, 0], ["Fe", "4c", 0.25, 0.25, 0.25]], "relaxed_in": "r²SCAN", "starting_structure": "a calculated one from the Open Quantum Materials Database"}, "ground_state": {"method": "r²SCAN", "program": "dft", "energy_above_hull_meV_per_atom": 44, "magnetic_order": "antiferromagnetic"}, "notes_on_the_results": {"notes": ["It isn't an altermagnet, since a translation takes one spin's atoms to the other's, which makes the two spins' bands the same at every k-point. Of the orders that were searched, the best altermagnet lies 271 meV per Fe higher. That compares the best order of each sort on the structure and k-points of the search's rougher runs, and so leaves out what each gains by relaxing."]}}